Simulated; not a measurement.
{"what": "the Si 2p and O 1s XPS lines at a defect", "defect": "a vacancy of O", "place": "2.5 Å into the amorphous SiO₂ from interface 1, the upper (110) face of Si under SiO₂", "stack": "HfO₂/SiO₂ on Si(110)", "series": ["XPS lines: the O vacancy in a stack of HfO₂/SiO₂ on Si(110), by its depth at interface 2, the first interface of SiO₂ with HfO₂", "XPS lines: the O vacancy in a stack of HfO₂/SiO₂ on Si(110), by its depth at interface 1, the upper (110) face of Si under SiO₂"], "model": "The clean cell has 290 atoms and is 10.9 × 11.5 Å in the plane. It repeats 15 Å of Si, 5 Å of amorphous SiO₂, 10 Å of amorphous HfO₂ and 5 Å of amorphous SiO₂, with no vacuum. The cell is a periodic stack of 15 Å of Si(110), at its own r²SCAN lattice in the plane, and 10 Å of amorphous HfO₂, of about 8.9 g/cm³, with 5 Å of amorphous SiO₂ between them on each side. The channel's two faces have 20 Si–O and 4 Si–H bonds. The film has just enough oxygen to close every shell. The learned potentials NEP89 and PET-MAD melted the film and cooled it over about 160 ps, with restraints that kept the faces' chosen bonds, the layers and a small dipole, and kept it from crystallising. It was chosen from several such quenches for a clean gap and a weak field in the channel, in r²SCAN. r²SCAN made and undid 24 defects in it, to let it settle, and relaxed its atoms and its period. A real interface has many local structures, and this is only one model.", "method": "XPS binding energies by ΔSCF in VASP 6.6.1, with plane waves to 420 eV and PAW potentials, in the screened hybrid HSE06, the meta-GGA r²SCAN and the GGA PBEsol, each self-consistent. A binding energy is the total energy with one core electron taken from one atom, less the ground state's, with the atoms held. The valence electrons relax about the hole. The hole is spherical and has no spin, and the other core electrons are frozen, so there are no multiplets, spin–orbit splittings, satellites or widths. The structures were relaxed beforehand in our DFT code's HSE06. The runs have the one k-point (¼, ¼, ¼). The electron leaves the cell, and the hole's periodic images are removed by this study's own solution of Komsa and Pasquarello's model, with the layers' calculated optical permittivities. That leaves a lone hole at its nearest interface, with the thick layer on each side going on for ever, and with any layer of under 8.5 Å between them as it is. No layer has free carriers. The defect has the lowest form that a search found near its site, from starts that were built by rule or proposed by learned potentials. It's named as it was built, and its bonds show what it became. Only a few of the added and near atoms have a hole. Most near ones were picked for a bond to an added atom or for the largest change of their potential in our DFT code, so they aren't typical. Each charge has the spin that a search for lower electronic states found in our DFT code, and keeps it with the hole. Of the charges that stayed at the defect, those given are up to three that HSE06 has lowest as the Fermi level crosses the gap of Si, with the one at its top, and the neutral one of a bare O vacancy. None under −4 was tried, and those over +4 only for some impurities and added protons. The defect's own images are removed by that model too, with static permittivities, and its cell is lined up with the clean stack at the far atoms. The PAW files are H, Hf_sv_GW, O and Si_GW. VASP's warning from BRMIX comes once, as a charged cell's run starts from neutral atoms' densities, and is harmless there. Where mixing didn't settle, a run went on by direct minimisation, and any error from FEXCP is that first try's.", "known_errors": "Against measurements, this study's HSE06 values (r²SCAN's at metals) were off on average by 0.32 eV (28.4%) in 55 shifts of atoms at interfaces or defects (with the right sign in 50 of the 51 of 0.3 eV or more), 0.33 eV (12.1%) in 16 shifts between layers (with the right sign in 16 of the 16 of 0.3 eV or more) and 0.42 eV (42% of a typical shift of 1 eV) in 38 lines counted from another element's or from a metal's Fermi level. Our marks are 25% with nine right signs in ten for each of the first two groups, and 0.5 eV for the third. By those, the first misses. Without GeO₂'s values, whose miss led us to change Ge's PAW file, the first group was 0.29 eV (26.6%) off, and the first misses. 49 more measured values have no calculated one. A measured peak's assignment to a bonding is itself often inferred, and some were measured on another shell, as Ga's and Ge's 3d. Of the shifts in the first two groups, Si's 36 were 0.20 eV (10.8%) off; O's 12 were 0.50 eV (32.1%) off. As a test of the frozen core, HSE06's shifts between gas molecules were set against all-electron ΔSCF in PySCF: Si 2p was, on average over 5 shifts, 0.26 eV (12%) too large; O 1s was, on average over 15 shifts, 0.02 eV (1%) off. In r²SCAN, a cell of twice the area moved six shifts in three clean stacks by up to 0.04 eV (4% of a shift of 1 eV), and a 4 × 4 mesh of k-points by up to 0.01. A shift between two layers includes this model's interface dipole. Its error can only be judged from the band offsets, which have the functional's own error too. In our DFT code's HSE06 its barrier for holes from Si into amorphous SiO₂, as a mean over its interfaces, is 0.91 eV (20%) under the median of 4 laboratories' measurements. In our DFT code's HSE06 its barrier for holes from amorphous HfO₂ into amorphous SiO₂, as a mean over its interfaces, is 0.26 eV (25%) under the median of 2 laboratories' measurements. Over this study's defects the size checks average 0.02, 0.03 and 0.07 eV at charges 0, ±1 and ±2 (about 9, 3 and 6% of the initial-state changes), though far-reaching forms have none. At ±3 and ±4, where few have one, the correction for the defect's images averages 0.4 eV (25%). No higher charge has one, so those are the least sure. ", "conventions": "A shift is positive where the binding energy is higher, and counts from a layer's mean line in the clean stack: Si 2p from that of the Si and O 1s from that of the amorphous SiO₂ between interfaces 1 and 2. A mean line is that of the layer's regular inner atoms, with their mean initial state and the mean screening of up to three of them. A shift's initial-state part is that of the core's Kohn–Sham level in the ground state, and its final-state part is the rest, which comes from how the hole is screened. Each binding energy is calculated as a difference from the same line in a gas, and put on an absolute scale by the measured Si 2p at 107.3 eV in SiH₄ (as given in Ozaki, arXiv:1607.05544, 2016) and O 1s at 539.9 eV in H₂O (as given in Huang, J. Chem. Theory Comput., 20, 7990, 2024). A shift uses no measured value. The valence edge of Si is its bulk's, at the layer's middle in the clean stack, in each functional's own bands, and a crystal's includes spin–orbit coupling. Its distance from this cell's last filled level is our DFT code's, with r²SCAN's for PBEsol. A measurement from the Fermi level is higher by that level's height over the edge. An IAO charge is an atom's charge in our DFT code's intrinsic atomic orbitals, in HSE06, without the hole. Atoms keep their numbers in the clean stack. A depth counts from the plane that divides two layers, which an interface's own atoms can lie on either side of. Interface 1 is the upper (110) face of Si under SiO₂. Interface 2 is the first interface of SiO₂ with HfO₂. Interface 3 is the second interface of SiO₂ with HfO₂. Interface 4 is the lower (110) face of Si under SiO₂. Added atoms follow the last. A change is an atom's binding energy with the defect, less its own in the clean stack. Places in Å count from the defect's centre, with z across the layers. A size check is what a cell of twice the area, relaxed again, would add to a line's initial-state part, going by the potential at that atom in our DFT code's HSE06. The values don't include it.", "mean_lines_of_the_clean_stack": [{"line": "Si 2p", "layer": "Si", "inner_atoms": 48, "of_which_a_hole_counts_in_the_mean": 1, "shift_eV": "the zero", "Si 2p binding energy from the valence edge of Si, eV": {"HSE06": 99.12, "r²SCAN": 99.26, "PBEsol": 99.57}, "standard_deviation_of_their_initial_state_shifts_in_PBEsol_eV": 0.06, "slope_of_the_layer's_initial_state_shifts_along_z_in_PBEsol_eV_per_nm": 0.02, "part of the line that is screening by the other layers, in the continuum model, eV": 0.03}, {"line": "Si 2p", "layer": "amorphous SiO₂ between interfaces 1 and 2", "inner_atoms": 9, "of_which_a_hole_counts_in_the_mean": 3, "shift_eV": {"HSE06": 3.37, "r²SCAN": 3.46, "PBEsol": 3.07}, "Si 2p binding energy from the valence edge of Si, eV": {"HSE06": 102.49, "r²SCAN": 102.73, "PBEsol": 102.64}, "standard_deviation_of_their_initial_state_shifts_in_PBEsol_eV": 0.2, "slope_of_the_layer's_initial_state_shifts_along_z_in_PBEsol_eV_per_nm": 0.42, "part of the line that is screening by the other layers, in the continuum model, eV": -0.66}, {"line": "O 1s", "layer": "amorphous SiO₂ between interfaces 1 and 2", "inner_atoms": 19, "of_which_a_hole_counts_in_the_mean": 3, "shift_eV": "the zero", "O 1s binding energy from the valence edge of Si, eV": {"HSE06": 531.88, "r²SCAN": 532.19, "PBEsol": 532.32}, "standard_deviation_of_their_initial_state_shifts_in_PBEsol_eV": 0.23, "slope_of_the_layer's_initial_state_shifts_along_z_in_PBEsol_eV_per_nm": 0.42, "part of the line that is screening by the other layers, in the continuum model, eV": -0.62}, {"line": "O 1s", "layer": "amorphous HfO₂", "inner_atoms": 29, "of_which_a_hole_counts_in_the_mean": 3, "shift_eV": {"HSE06": -1.73, "r²SCAN": -1.76, "PBEsol": -1.64}, "O 1s binding energy from the valence edge of Si, eV": {"HSE06": 530.15, "r²SCAN": 530.42, "PBEsol": 530.68}, "standard_deviation_of_their_initial_state_shifts_in_PBEsol_eV": 0.32, "slope_of_the_layer's_initial_state_shifts_along_z_in_PBEsol_eV_per_nm": -0.18, "part of the line that is screening by the other layers, in the continuum model, eV": 0.01}, {"line": "Si 2p", "layer": "amorphous SiO₂ between interfaces 3 and 4", "inner_atoms": 11, "of_which_a_hole_counts_in_the_mean": 3, "shift_eV": {"HSE06": 3.28, "r²SCAN": 3.4, "PBEsol": 3.05}, "Si 2p binding energy from the valence edge of Si, eV": {"HSE06": 102.41, "r²SCAN": 102.66, "PBEsol": 102.62}, "standard_deviation_of_their_initial_state_shifts_in_PBEsol_eV": 0.23, "slope_of_the_layer's_initial_state_shifts_along_z_in_PBEsol_eV_per_nm": 0.2, "part of the line that is screening by the other layers, in the continuum model, eV": -0.57}, {"line": "O 1s", "layer": "amorphous SiO₂ between interfaces 3 and 4", "inner_atoms": 14, "of_which_a_hole_counts_in_the_mean": 3, "shift_eV": {"HSE06": -0.12, "r²SCAN": -0.11, "PBEsol": -0.07}, "O 1s binding energy from the valence edge of Si, eV": {"HSE06": 531.76, "r²SCAN": 532.08, "PBEsol": 532.25}, "standard_deviation_of_their_initial_state_shifts_in_PBEsol_eV": 0.2, "slope_of_the_layer's_initial_state_shifts_along_z_in_PBEsol_eV_per_nm": 0.2, "part of the line that is screening by the other layers, in the continuum model, eV": -0.55}], "the_same_atoms_in_the_clean_stack": [{"atom": "Si228", "place": "1.2 Å into the amorphous SiO₂ from interface 2", "bonds_angstrom": {"O189": 1.591, "O164": 1.601, "O286": 1.624, "O281": 1.646}, "iao_charge": 1.77, "Si 2p shift, eV": {"HSE06": 3.5, "r²SCAN": 3.58, "PBEsol": 3.19}, "parts_of_PBEsol's_shift_eV": {"initial_state": 1.26, "final_state": 1.93}}, {"atom": "Si175", "place": "1.7 Å into the amorphous SiO₂ from interface 1", "bonds_angstrom": {"O189": 1.581, "O100": 1.603, "O167": 1.609, "O209": 1.616}, "iao_charge": 1.81, "Si 2p shift, eV": {"HSE06": 3.3, "r²SCAN": 3.41, "PBEsol": 3.01}, "parts_of_PBEsol's_shift_eV": {"initial_state": 1.11, "final_state": 1.9}}, {"atom": "O167", "place": "2.4 Å into the amorphous SiO₂ from interface 1", "bonds_angstrom": {"Si175": 1.609, "Si212": 1.621}, "bond_angles_degrees": [120], "iao_charge": -0.92, "O 1s shift, eV": {"HSE06": 0.11, "r²SCAN": 0.1, "PBEsol": 0.07}, "parts_of_PBEsol's_shift_eV": {"initial_state": 0.02, "final_state": 0.05}}], "with_the_defect": [{"charge": "0", "net_spin_moment_mu_B": 0, "Fermi levels at which our DFT code's HSE06 has it lowest of the charges that stayed at the defect, in eV over the valence edge of Si where that layer comes nearest, in a gap of 1.13 eV": [0.0, 1.13], "place": "2.5 Å into the amorphous SiO₂ from interface 1", "new_bonds_angstrom": {"Si175–Si228": 2.31}, "atoms_with_a_hole": [{"atom": "Si228", "which": "1.3 Å from the defect's centre", "place": "1.4 Å into the amorphous SiO₂ from interface 2", "bonds_angstrom": {"O164": 1.614, "O286": 1.644, "O281": 1.665, "Si175": 2.307}, "iao_charge": 1.34, "Si 2p shift, eV": {"HSE06": 2.85, "r²SCAN": 2.88, "PBEsol": 2.59}, "parts_of_PBEsol's_shift_eV": {"initial_state": 1.03, "final_state": 1.56}, "change_eV": {"HSE06": -0.65, "r²SCAN": -0.7, "PBEsol": -0.6}, "parts_of_PBEsol's_change_eV": {"initial_state": -0.24, "final_state": -0.36}, "size_check_eV": 0.02}, {"atom": "Si175", "which": "1.3 Å from the defect's centre", "place": "2.1 Å into the amorphous SiO₂ from interface 1", "bonds_angstrom": {"O100": 1.617, "O167": 1.624, "O209": 1.635, "Si228": 2.307}, "iao_charge": 1.35, "Si 2p shift, eV": {"HSE06": 2.72, "r²SCAN": 2.77, "PBEsol": 2.47}, "parts_of_PBEsol's_shift_eV": {"initial_state": 0.92, "final_state": 1.55}, "change_eV": {"HSE06": -0.58, "r²SCAN": -0.64, "PBEsol": -0.54}, "parts_of_PBEsol's_change_eV": {"initial_state": -0.19, "final_state": -0.35}, "size_check_eV": 0.01}, {"atom": "O167", "which": "2.5 Å from the defect's centre", "place": "2.5 Å into the amorphous SiO₂ from interface 1", "bonds_angstrom": {"Si212": 1.616, "Si175": 1.624}, "bond_angles_degrees": [126], "iao_charge": -0.92, "O 1s shift, eV": {"HSE06": -0.22, "r²SCAN": -0.23, "PBEsol": -0.23}, "parts_of_PBEsol's_shift_eV": {"initial_state": -0.12, "final_state": -0.11}, "change_eV": {"HSE06": -0.33, "r²SCAN": -0.33, "PBEsol": -0.3}, "parts_of_PBEsol's_change_eV": {"initial_state": -0.14, "final_state": -0.16}, "size_check_eV": 0.02}], "near_atoms_angstrom": {"Si175": [0.64, -1.02, -0.44], "Si228": [0.13, 0.49, 1.23], "O164": [-0.81, 1.68, 0.66], "O100": [0.45, -0.59, -1.98], "O209": [-0.14, -2.46, -0.35], "O167": [2.19, -1.29, -0.05], "O281": [-0.54, -0.26, 2.55], "O286": [1.5, 1.06, 1.94], "O161": [-2.55, -0.98, 0.59], "Si254": [-0.6, 3.18, 0.11], "Si88": [-0.69, -0.87, -3.17], "O97": [-0.21, 3.14, -1.45], "O105": [-3.17, 0.42, -1.62], "Hf278": [-2.25, -1.63, 2.44], "Si93": [-2.24, 0.85, -2.93], "O99": [2.81, 1.71, -1.88], "Si277": [-3.75, -0.52, -0.4]}, "PBEsol's initial-state changes of the near atoms' lines, with no hole, eV": {"Si175 2p": -0.19, "Si228 2p": -0.24, "O164 1s": 0.17, "O100 1s": 0.04, "O209 1s": 0.02, "O167 1s": -0.14, "O281 1s": -0.08, "O286 1s": -0.08, "O161 1s": 0.06, "Si254 2p": 0.03, "Si88 2p": 0.04, "O97 1s": -0.1, "O105 1s": 0.0, "Hf278 4f": 0.1, "Si93 2p": -0.07, "O99 1s": -0.02, "Si277 2p": 0.01}}], "agreement_of_the_functionals_on_the_changes": {"margin": 0.1, "all methods": {"on_each_atom's_sign": {"agree": 3, "disagree": 0}, "on_each_pair's_order": {"agree": 2, "disagree": 0, "too_close_to_tell": 1}}, "r²SCAN against HSE06": {"on_each_atom's_sign": {"agree": 3, "disagree": 0}, "on_each_pair's_order": {"agree": 2, "disagree": 0, "too_close_to_tell": 1}, "mean_difference": -0.0367, "mean_absolute_difference_as_percent_of_the_mean_size": 7.1, "mean_absolute_difference_in_changes_between_atoms_as_percent_of_their_mean_size": 18.8}, "PBEsol against HSE06": {"on_each_atom's_sign": {"agree": 3, "disagree": 0}, "on_each_pair's_order": {"agree": 2, "disagree": 0, "too_close_to_tell": 1}, "mean_difference": 0.04, "mean_absolute_difference_as_percent_of_the_mean_size": 7.7, "mean_absolute_difference_in_changes_between_atoms_as_percent_of_their_mean_size": 6.3}}, "median minutes for one hole on 32 CPUs, with each functional starting from the last one's orbitals": {"PBEsol": 12.2, "r²SCAN": 9.9, "HSE06": 50.3}, "run_times": ["single points of the ground state in VASP, in PBEsol, then r²SCAN, then HSE06, 2 runs (289 to 290 atoms): 5,119 to 6,382 s each on 32 vCPUs (AMD EPYC).", "single points with a core hole in VASP, in PBEsol, then r²SCAN, then HSE06, 21 runs (289 to 290 atoms): 3,121 to 9,476 s each on 32 vCPUs (AMD EPYC, Intel Xeon)."]}